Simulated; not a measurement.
{"formula": "V3C", "space_group": "Pmmn", "property": "electric field gradients and quadrupole couplings", "method": {"name": "r²SCAN", "program": "dft", "known_error": "In our tests on 74 crystals, 83 quadrupole couplings of various elements lay typically 10% from the measured ones, and within 25% four times in five, though small ones can be far off."}, "notes": ["The gradients are for atoms at rest. Vzz is the tensor's principal value of largest size. A coupling is the size of eQVzz/h, for the isotope's tabulated quadrupole moment Q (Stone, IAEA, INDC(NDS)-0833, 2021). A site's number counts its element's sites in the structure's order."], "caution": "Some of these results are doubtful; see the notes after them.", "structure": {"origin_choice": 2, "cell": {"a": 4.182, "b": 7.876, "c": 2.798}, "sites": [["V", "2a", 0.25, 0.25, 0.0554], ["V", "4e", 0.25, 0.5744, 0.3868], ["C", "2b", 0.25, 0.75, 0.8811]], "relaxed_in": "r²SCAN", "starting_structure": "a calculated one from the Open Quantum Materials Database"}, "values": {"sites": {"V1": {"Vzz_1e21_V_per_m2": -4.08, "asymmetry": 0.4, "Vzz_axis": "along a (towards a neighbouring C)", "isotope": "51V", "quadrupole_coupling_size_MHz": 5.14, "highest_NQR_line_MHz": 1.08}, "V2": {"Vzz_1e21_V_per_m2": 3.97, "asymmetry": 0.33, "Vzz_axis": "along a", "isotope": "51V", "quadrupole_coupling_size_MHz": 4.99, "highest_NQR_line_MHz": 1.06}, "C": {"Vzz_1e21_V_per_m2": 1.06, "asymmetry": 0.65}}}, "ground_state": {"method": "r²SCAN", "program": "dft", "energy_above_hull_meV_per_atom": 60, "magnetic_order": "none"}, "notes_on_the_results": {"notes": ["By Löwdin's projections, V1's d orbitals hold 3.86 electrons, and dxy + dx²−y² − (dxz + dyz)/2 − dz² is +0.05, with z along the axis of Vzz; V2's d orbitals hold 3.94 electrons, and dxy + dx²−y² − (dxz + dyz)/2 − dz² is −0.15, with z along the axis of Vzz. These counts move charge from anions to cations, so they compare only between sites with like neighbours, and to about 0.03 electron. A positive imbalance makes Vzz more positive, but uneven p orbitals, which aren't counted, often outweigh it.", "At C, a coarser mesh of k-points may change the gradient by up to a quarter, or by 0.04 × 10²¹ V/m² where it is small.", "The remaining notes are on the crystal's structure and ground state.", "Another structure of this formula, one from Alexandria in space group Cmcm, lies 31 meV per atom below the crystal."]}, "run_times": {"this_property": ["r²SCAN single point with electric field gradients, 2 runs (8 atoms): 11 s (4,116 k-points) and 12 s (1,980 k-points) on 16 vCPUs.", "r²SCAN single point (8 atoms, 936 k-points): 36 s on 4 vCPUs (Intel Xeon).", "Together these used 8.5 vCPU-minutes."]}}